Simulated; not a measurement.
{"formula": "Ca2CuAu4Ga3", "space_group": "P-4m2", "property": "electric field gradients and quadrupole couplings", "method": {"name": "r²SCAN", "program": "dft", "known_error": "These runs use's own PAW data, which differ from the ground state's."}, "notes": ["The gradients are for atoms at rest. Vzz is the tensor's principal value of largest size. A coupling is the size of eQVzz/h, for the isotope's tabulated quadrupole moment Q (Stone, IAEA, INDC(NDS)-0833, 2021). A site's number counts its element's sites in the structure's order.", "Spin–orbit coupling is left out, which can move the gradients at and beside Au. In our tests it moved some heavy elements' by next to nothing, and Bi's in Bi₂Se₃ by over half."], "caution": "Some of these results are doubtful; see the notes after them.", "values": {"sites": {"Ca": {"Vzz_1e21_V_per_m2": 0.46, "asymmetry": 0.41, "isotope": "43Ca", "quadrupole_coupling_size_MHz": 0.454, "highest_NQR_line_MHz": 0.096}, "Cu": {"Vzz_1e21_V_per_m2": 1.31, "asymmetry": 0.0, "isotope": "63Cu", "quadrupole_coupling_size_MHz": 6.98, "highest_NQR_line_MHz": 3.49}, "Au1": {"Vzz_1e21_V_per_m2": 3.41, "asymmetry": 0.0, "Vzz_axis": "along c", "isotope": "197Au", "quadrupole_coupling_size_MHz": 45.0, "highest_NQR_line_MHz": 22.5}, "Au2": {"Vzz_1e21_V_per_m2": 2.43, "asymmetry": 0.0, "Vzz_axis": "along c", "isotope": "197Au", "quadrupole_coupling_size_MHz": 32.1, "highest_NQR_line_MHz": 16.1}, "Au3": {"Vzz_1e21_V_per_m2": 9.78, "asymmetry": 0.13, "Vzz_axis": "at right angles to c", "isotope": "197Au", "quadrupole_coupling_size_MHz": 129, "highest_NQR_line_MHz": 64.9}, "Ga1": {"Vzz_1e21_V_per_m2": -1.82, "asymmetry": 0.0, "isotope": "69Ga", "quadrupole_coupling_size_MHz": 7.53, "highest_NQR_line_MHz": 3.77}, "Ga2": {"Vzz_1e21_V_per_m2": -1.53, "asymmetry": 0.03, "isotope": "69Ga", "quadrupole_coupling_size_MHz": 6.32, "highest_NQR_line_MHz": 3.16}}}, "structure": {"cell": {"a": 4.371, "c": 10.462}, "sites": [["Ca", "2g", 0, 0.5, 0.2464], ["Cu", "1a", 0, 0, 0], ["Au", "1c", 0.5, 0.5, 0.5], ["Au", "1d", 0, 0, 0.5], ["Au", "2g", 0, 0.5, 0.8696], ["Ga", "1b", 0.5, 0.5, 0], ["Ga", "2g", 0, 0.5, 0.6316]], "relaxed_in": "r²SCAN", "starting_structure": "a calculated one from the Alexandria database"}, "ground_state": {"method": "r²SCAN", "program": "dft", "energy_above_hull_meV_per_atom": 39, "magnetic_order": "none"}, "notes_on_the_results": {"notes": ["At Au1, a coarser mesh of k-points changes the gradient by 8%.", "By Löwdin's projections in the DFT code, Au1's d orbitals hold 9.61 electrons, and dxy + dx²−y² − (dxz + dyz)/2 − dz² is 0.00, with z along the axis of Vzz; Au2's d orbitals hold 9.61 electrons, and dxy + dx²−y² − (dxz + dyz)/2 − dz² is +0.01, with z along the axis of Vzz; Au3's d orbitals hold 9.62 electrons, and dxy + dx²−y² − (dxz + dyz)/2 − dz² is −0.06, with z along the axis of Vzz. These counts move charge from anions to cations, so they compare only between sites with like neighbours, and to about 0.03 electron. A positive imbalance makes Vzz more positive, but uneven p orbitals, which aren't counted, often outweigh it.", "The gradient at Au1, Au2 and Au3 is less sure than the known error says. Those of linear gold(I) were 11 to 38% too small, and those of square-planar gold(III) up to 1.9 mm/s off, most of all where the measured one is near zero.", "At Ca, Cu, Ga1 and Ga2, a coarser mesh of k-points may change the gradient by up to a quarter, or by 0.04 × 10²¹ V/m² where it is small."]}, "run_times": {"this_property": ["r²SCAN single point with electric field gradients (10 atoms, 1,960 k-points): 5.1 min on 4 vCPUs (Intel Xeon).", "r²SCAN single point with electric field gradients on a coarser k-mesh as a check (10 atoms, 968 k-points): 37 s on 4 vCPUs (Intel Xeon).", "r²SCAN single point (10 atoms, 432 k-points): 42 s on 4 vCPUs (AMD EPYC).", "Together these used 26 vCPU-minutes."]}}